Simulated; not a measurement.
{"formula": "CaAg3Sb2", "space_group": "Immm", "property": "optical response and colour of a metal", "method": {"name": "r²SCAN", "program": "dft", "known_error": "In our tests on 21 metals, its reflectance near 633 nm missed the measured one by 4 percentage points in the median, but by 19 to 28 in copper, TiN and AuAl₂, and in an earlier test by 38 in VN."}, "notes": ["The spectrum is that of independent particles, without local fields or spin–orbit coupling. The free electrons' damping isn't calculated, but taken as 0.1 eV. The transitions between bands are smeared by 0.1 eV, and their lifetimes, which would smooth peaks and dips, are left out.", "A reflectance is a flat surface's at normal incidence, and the colour is that of its mirror reflection in daylight. They and ε are means over polarisations. The film is free-standing and has that mean ε, and the sunlight is AM1.5G. The sphere is far smaller than the wavelength, and a value for a range is a mean over photon energy.", "r²SCAN puts the filled d bands of Ag too high, so any transitions from them begin too low, in a true metal by some tenths of an eV.", "The lowest plasmon is taken as the first energy at which ε₁ rises through zero with an ε₂ under 2, or under 5 if that zero is sharp. The strongest peak of energy loss can lie far higher. Over 8 eV ε₁ often grazes zero, so the plasmon can be many eV wide, and another zero could have counted. Its energy hasn't been tested against measurement."], "values": {"unscreened_plasma_energy_of_free_electrons_eV": 1.58, "least_unscreened_plasma_energy_over_polarisations_eV": 0.95, "polarisation_of_plasmon_and_onset": "along a", "lowest_plasmon_eV": 11.97, "interband_onset_eV": null, "reflectance_percent": {"450 nm": 56, "550 nm": 52, "633 nm": 51, "650 nm": 50}, "permittivity_at_633_nm": {"ε1": 16, "ε2": 25}, "interband_ε2": {"0.5 eV": 12, "0.75 eV": 12, "1 eV": 14, "1.25 eV": 13, "1.5 eV": 13, "2 eV": 26, "3 eV": 17, "5 eV": 6.2}, "colour_CIELAB": {"L*": 78, "a*": 0, "b*": -3, "C*": 3}, "sunlight_absorbed_by_an_opaque_piece_percent": 51, "daylight_through_a_10_nm_film_percent": 18, "width_of_hyperbolic_range_eV": 0.07, "absorption_of_a_small_sphere_in_water_um2_per_um3": {"400 to 700 nm": 9.6, "700 to 1350 nm": 2.9}, "mean_interband_ε2_from_800_to_2500_nm": 13}, "structure": {"cell": {"a": 4.659, "b": 8.52, "c": 14.229}, "sites": [["Ca", "4i", 0, 0, 0.1366], ["Ag", "4g", 0, 0.341, 0], ["Ag", "8l", 0, 0.2257, 0.3109], ["Sb", "4h", 0, 0.3318, 0.5], ["Sb", "4j", 0.5, 0, 0.3134]], "relaxed_in": "r²SCAN", "starting_structure": "a calculated one from the Alexandria database"}, "ground_state": {"method": "r²SCAN", "program": "dft", "energy_above_hull_meV_per_atom": 86, "magnetic_order": "none"}, "notes_on_the_results": {"notes": ["The free electrons' plasma energy is 1.58 eV (2.3 along a, 1.0 along b and 0.9 along c). The plasmon is given for light polarised along a, where the crystal conducts best. That polarisation's ε₁ first rises through zero at 0.58 eV, but with an ε₂ of 10 that is too damped to count as a plasmon. The lowest zero that is sharp, or has little loss, is the plasmon at 11.97 eV.", "Up to 8 eV, the mean ε₂ of the transitions between bands has a local peak of 27 at 2.1 eV. For light polarised along a, the ε₂ of the transitions between bands is already over 1 at 0.3 eV, the lowest energy that is looked at, so no onset is given. A clear window, in which it stays under 1 just above the plasmon, is looked for only where the plasmon lies under 5 eV.", "At 633 nm, by axis, ε is 13 + 15i along a, 19 + 42i along b and 18 + 17i along c. Depending on the polarisation, it reflects 44% along a, 61% along b and 47% along c, a contrast of 17 points.", "The absorption of a small sphere of it in water has no strong, clear peak between 0.5 and 5 eV, but rises to 80 μm² per μm³ by 5 eV. The sphere's plasmon needs ε₁ near −3.5 and a small ε₂.", "From 0.3 eV, the lowest energy that is looked at, to 0.37 eV the crystal is hyperbolic: ε₁ is negative for one polarisation and positive for another, and in both larger in size than ε₂. The loss matters least at 0.30 eV, where ε is −37 + 30i along a, 24 + 11i along b and 26 + 18i along c. Its upper end is set by the negative ε₁, and just beyond it ε is −18 + 19i along a."]}, "run_times": {"this_property": ["r²SCAN single point with independent-particle optics (12 atoms, 225 k-points, 187 bands, k·p interpolation between the k-points): 3.3 min on 4 vCPUs (Intel Xeon)."]}}